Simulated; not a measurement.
{"formula": "FrMgFeF6", "space_group": "Imma", "property": "orbital make-up of the electronic states", "method": {"name": "r²SCAN+U (U = 2.5 eV on Fe), with Löwdin's projections of the states", "program": "our DFT code", "known_error": "In our tests on eleven compounds of Cr to Ni, VASP's U, which acts on other orbitals than our DFT code's, gave the d states 1 to 9 points more of the valence edge, in one made the lowest empty state another band's, and moved the d states' centre up by up to 0.4 eV and the anion's p down by up to 0.6 in the five where those were compared, while another choice of orbitals often changes a share by 10 to 60% of itself."}, "notes": ["Our DFT code projects the states on free atoms' orbitals, made orthogonal by Löwdin's method, and our own script averages over energy, so counts and shares are approximate.", "A shell's centre is the mean energy of the middle 80% of its filled states, over all its element's atoms, and its marks are the means around their 10% and 90% points. Its count includes its share of the bonds, so a formally empty shell has one too.", "What a shell has below the lowest energy that is counted, as in the 2s bands of N, O and F, is left out, so its count can be short.", "Energies are from the valence-band top, and states are counted down to −12 eV. A shell may have gaps between its marks, so its centre is a mean and needn't be a level. Weight in a distant band can pull a mark far out, and the centre too.", "The U lowers the filled states of the shell that it acts on and raises the empty ones, so these figures depend on its size.", "The shares of the highest filled and the lowest empty state are means over any states that are degenerate with them. Those within 0.3 eV can differ, since a flatter band nearby can outweigh that state.", "The rest of the states lies in shells that aren't named, such as most elements' outer s, or in no orbital, as between the atoms. Most metals' empty p shells aren't projected on, so their neighbours' counts and shares take in part of that weight.", "The values leave out spin–orbit coupling.", "The remaining notes are on the crystal's structure and ground state.", "Nearly all the compounds of Fr from which the hull is built are copies of like elements' compounds, so a missing competing phase is likelier than usual.", "In our tests on five chlorides and bromides, the gap in r²SCAN with a U was up to 1.5 eV too narrow. We have tested no fluoride, whose gap may be several eV too narrow.", "r²SCAN+U can choose the wrong magnetic order, or give one to a crystal that really has none."], "values": {"filled_shells": {"Fe 3d": {"electrons_per_atom": 5.5, "centre_eV": -5.1, "lower_mark_eV": -6.4, "upper_mark_eV": -1.2}, "F 2p": {"electrons_per_atom": 5.8, "centre_eV": -2.01, "lower_mark_eV": -4.1, "upper_mark_eV": -0.6}}, "shares_within_0.3_eV_of_the_valence_band_top_percent": {"F 2p": 76, "Fe 3d": 22, "the rest": 2}, "shares_within_0.3_eV_of_the_conduction_band_bottom_percent": {"Fe 3d": 92, "F 2p": 8, "the rest": 1}, "shares_of_the_highest_filled_state_percent": {"F 2p": 78, "Fe 3d": 20, "the rest": 2}, "shares_of_the_lowest_empty_state_percent": {"Fe 3d": 93, "F 2p": 7, "the rest": 1}}, "structure": {"cell": {"a": 7.296, "b": 7.405, "c": 10.393}, "sites": [["Fr", "4e", 0, 0.25, 0.615], ["Mg", "4c", 0.25, 0.25, 0.25], ["Fe", "4a", 0, 0, 0], ["F", "4e", 0, 0.25, 0.3149], ["F", "4e", 0, 0.25, 0.9345], ["F", "16j", 0.1885, 0.0572, 0.1221]], "relaxed_in": "r²SCAN+U (U = 2.5 eV on Fe)", "starting_structure": "a guess, made by putting other elements into another crystal's structure, with its cell estimated from like compounds, by learned potentials and a fit to DFT's volumes"}, "ground_state": {"method": "r²SCAN+U", "program": "our DFT code", "energy_above_hull_meV_per_atom": 0, "magnetic_order": "antiferromagnetic"}, "run_times": {"this_property": ["Our DFT code, r²SCAN+U single point with density of states (18 atoms, 5×5×5 k-mesh, 11×11×11 k-mesh for the density of states, spin-polarised): 3.3 min on 16 vCPUs (Intel Xeon)."]}}